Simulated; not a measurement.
{"formula": "CoZn", "space_group": "Pmma", "property": "magnetic ground state among collinear orders", "method": {"name": "r²SCAN", "program": "dft", "known_error": "On metals of V to Ni other than oxides and halides in our tests, it told rightly whether a magnet has a net moment or is an antiferromagnet in 82 of 96, made strong magnets' net moments 14% too large on average, and gave moments to 13 of 22 that have no magnetic order. Its competing phases and elements may have used any of our builds. Put on one zero, their energies agreed within 0.13 meV per atom in nine of ten, but about one magnetic run in fifty ended in another state."}, "notes": ["The moments are spins alone, and a site's is that within a sphere whose radius is about 0.4 of its atom's shortest bond.", "r²SCAN puts the magnetic metals Cr, Fe and Co too low in energy beside many of their compounds, so one that has been made can seem unstable, most of all where that element is among its competing phases.", "Plain r²SCAN's moments in the antiferromagnetic metals that we tested were about right where the measured ones are large, but 1 to 2 μB too high where those are about 2 μB or less. Plain r²SCAN also gives moments, small or large, to many metals that have no magnetic order."], "caution": "Some of these results are doubtful; see the notes after them.", "structure": {"cell": {"a": 4.205, "b": 2.514, "c": 4.544}, "sites": [["Co", "2e", 0.25, 0, 0.1442], ["Zn", "2f", 0.25, 0.5, 0.6568]], "relaxed_in": "r²SCAN", "starting_structure": "a calculated one from the Open Quantum Materials Database"}, "values": {"magnetic_order": "antiferromagnetic", "kind_of_order_is_decided_in_this_method": true, "net_moment_μB_per_formula_unit": 0.0, "site_moments_μB": {"Co": [1.79, -1.79]}, "list_of_orders": [{"order": "the ground state's order (spins opposed in none of the Co–Co pairs at 2.41 Å, none at 2.58 Å and all at 3.90 Å)", "energy_meV_per_magnetic_atom": -19.7}, {"order": "spins opposed in none of the Co–Co pairs at 2.41 Å, all at 2.58 Å and all at 3.90 Å", "energy_meV_per_magnetic_atom": -15.4}, {"order": "parallel spins", "energy_meV_per_magnetic_atom": 0}, {"order": "spins opposed in none of the Co–Co pairs at 2.41 Å, half at 2.58 Å and all at 3.90 Å", "energy_meV_per_magnetic_atom": 2.6}, {"order": "spins opposed in all of the Co–Co pairs at 2.41 Å, none at 2.58 Å and all at 3.90 Å", "energy_meV_per_magnetic_atom": 133}]}, "ground_state": {"method": "r²SCAN", "program": "dft", "energy_above_hull_meV_per_atom": 89}, "notes_on_the_results": {"notes": ["By their coarse meshes of k-points, the list's energies can be several meV off.", "Another structure of this formula, one from Alexandria in space group P4/nmm, lies 28 meV per atom below the crystal.", "Spins are parallel out to 3.53 Å, and opposed in all of the Co–Co pairs at 3.86 Å and in none at 4.20 Å. The spins form (001) layers 1.3 to 3.2 Å apart, two up and two down.", "This is the lowest state found from 14 collinear starts. The list's distances and energies, per Co, are from rougher runs with fewer k-points, on the structure relaxed from parallel spins. With the two compared states relaxed and with the full k-points, this state lies 39 meV per Co below parallel spins. The list leaves out further states, from +38 up."]}}